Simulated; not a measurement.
{"formula": "Sr3Pt2Sb3", "space_group": "Cmcm", "property": "electric field gradients and quadrupole couplings", "method": {"name": "r²SCAN+rVV10", "program": "dft", "known_error": "These runs use's own PAW data, which differ from the ground state's."}, "notes": ["The gradients are for atoms at rest. Vzz is the tensor's principal value of largest size. A coupling is the size of eQVzz/h, for the isotope's tabulated quadrupole moment Q (Stone, IAEA, INDC(NDS)-0833, 2021). A site's number counts its element's sites in the structure's order.", "Spin–orbit coupling is left out, which can move the gradients at and beside Pt and Sb. In our tests it moved some heavy elements' by next to nothing, and Bi's in Bi₂Se₃ by over half.", "We haven't compared a gradient at Pt with measurement, so the known error doesn't cover it."], "caution": "Some of these results are doubtful; see the notes after them.", "values": {"sites": {"Sr1": {"Vzz_1e21_V_per_m2": 2.64, "asymmetry": 0.29, "isotope": "87Sr", "quadrupole_coupling_size_MHz": 19.5, "highest_NQR_line_MHz": 3.23}, "Sr2": {"Vzz_1e21_V_per_m2": -2.3, "asymmetry": 0.42, "isotope": "87Sr", "quadrupole_coupling_size_MHz": 17.0, "highest_NQR_line_MHz": 2.79}, "Pt": {"Vzz_1e21_V_per_m2": 12.7, "asymmetry": 0.24, "Vzz_axis": "at 88° to its shortest bond (to Sb)"}, "Sb1": {"Vzz_1e21_V_per_m2": 16.3, "asymmetry": 0.89, "isotope": "121Sb", "quadrupole_coupling_size_MHz": 215, "highest_NQR_line_MHz": 57.8}, "Sb2": {"Vzz_1e21_V_per_m2": 27.3, "asymmetry": 0.32, "isotope": "121Sb", "quadrupole_coupling_size_MHz": 359, "highest_NQR_line_MHz": 106}}}, "structure": {"cell": {"a": 4.702, "b": 11.443, "c": 15.728}, "sites": [["Sr", "4c", 0, 0.1287, 0.25], ["Sr", "8f", 0, 0.4132, 0.1104], ["Pt", "8f", 0, 0.3022, 0.6], ["Sb", "4c", 0, 0.8268, 0.25], ["Sb", "8f", 0, 0.1314, 0.0332]], "relaxed_in": "r²SCAN+rVV10", "starting_structure": "a calculated one from the Alexandria database"}, "ground_state": {"method": "r²SCAN+rVV10", "program": "dft", "energy_above_hull_meV_per_atom": 30, "magnetic_order": "none"}, "notes_on_the_results": {"notes": ["By Löwdin's projections in the DFT code, Pt's d orbitals hold 9.12 electrons, and dxy + dx²−y² − (dxz + dyz)/2 − dz² is −0.02, with z along the axis of Vzz. These counts move charge from anions to cations, so they compare only between sites with like neighbours, and to about 0.03 electron. A positive imbalance makes Vzz more positive, but uneven p orbitals, which aren't counted, often outweigh it.", "The gradient at Pt is what is left of large parts that cancel.", "At Sr1, Sr2, Sb1 and Sb2, a coarser mesh of k-points may change the gradient by up to a quarter, or by 0.04 × 10²¹ V/m² where it is small.", "Where the asymmetry is near 1, Vzz's sign and axis say little."]}, "run_times": {"this_property": ["r²SCAN+rVV10 single point with electric field gradients (16 atoms, 480 k-points): 2.4 min on 4 vCPUs (Intel Xeon).", "r²SCAN+rVV10 single point with electric field gradients on a coarser k-mesh as a check (16 atoms, 288 k-points): 4.2 min on 4 vCPUs (Intel Xeon).", "r²SCAN+rVV10 single point (16 atoms, 288 k-points): 51 s on 16 vCPUs (Intel Xeon).", "Together these used 40 vCPU-minutes."]}}